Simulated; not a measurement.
{"formula": "LaY6Sc2", "space_group": "P-62m", "property": "electric field gradients and quadrupole couplings", "method": {"name": "r²SCAN", "program": "dft", "known_error": "In our tests on 74 crystals, none a known magnet or with a U, 83 quadrupole couplings lay typically 10% from the measured ones, but small ones can be far off, and in four salts with nearly degenerate d orbitals Fe's Mössbauer splittings were mostly 1.6 to 3 times too large."}, "notes": ["The gradients are for atoms at rest. Vzz is the tensor's principal value of largest size. A coupling is the size of eQVzz/h, for the isotope's tabulated quadrupole moment Q (Stone, IAEA, INDC(NDS)-0833, 2021). A site's number counts its element's sites in the structure's order.", "The gradients are those of the magnetic state, whose order, uneven filling of the orbitals or slight distortion can give a site a gradient or an asymmetry that the structure's symmetry forbids. Where it makes a site's atoms differ, the largest is given. An NQR line leaves out the hyperfine field of that order, which would split it."], "caution": "Some of these results are doubtful; see the notes after them.", "values": {"sites": {"La": {"Vzz_1e21_V_per_m2": 1.41, "asymmetry": 0.0, "isotope": "139La", "quadrupole_coupling_size_MHz": 7.04, "highest_NQR_line_MHz": 1.51}, "Y1": {"Vzz_1e21_V_per_m2": 2.89, "asymmetry": 0.5}, "Y2": {"Vzz_1e21_V_per_m2": 3.83, "asymmetry": 0.35}, "Sc": {"Vzz_1e21_V_per_m2": 0.11, "asymmetry": 0.0, "Vzz_axis": "along c (towards a neighbouring Sc)", "isotope": "45Sc", "quadrupole_coupling_size_MHz": 0.603, "highest_NQR_line_MHz": 0.129}}}, "structure": {"cell": {"a": 9.711, "c": 3.529}, "sites": [["La", "1a", 0, 0, 0], ["Y", "3f", 0.3655, 0, 0], ["Y", "3g", 0.6829, 0, 0.5], ["Sc", "2d", "1/3", "2/3", 0.5]], "relaxed_in": "r²SCAN", "starting_structure": "a calculated one from the Alexandria database"}, "ground_state": {"method": "r²SCAN", "program": "dft", "energy_above_hull_meV_per_atom": 82, "magnetic_order": "ferromagnetic"}, "notes_on_the_results": {"notes": ["At La, Y1 and Y2, a coarser mesh of k-points may change the gradient by up to a quarter, or by 0.04 × 10²¹ V/m² where it is small.", "The remaining notes are on the crystal's structure and ground state.", "DFT often gives a metal weak moments that the real one lacks, so this one's may not be real."]}, "run_times": {"this_property": ["r²SCAN single point with electric field gradients, 2 runs (9 atoms, spin-polarised): 81 s (882 k-points) and 1.8 min (1,863 k-points) on 16 vCPUs (AMD EPYC)."]}}